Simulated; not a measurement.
{"formula": "CsLiBeCl4", "space_group": "P2_1/m", "property": "refractive index and optical absorption", "method": {"name": "r²SCAN+rVV10 by independent particles, moved to HSE06's gap, without excitons, local fields, phonons or spin–orbit coupling", "program": "dft", "known_error": "In our tests on 54 crystals with direct gaps over 1.2 eV, it missed the refractive index measured below the gap by 3% on average, while Abbe numbers were about a quarter too high, and absorption near the edge was often only half the measured."}, "notes": ["The onsets rest on HSE06's gap, which is too narrow in such halides, and leave out excitons, which lower a real edge and so take back part of that error. In our tests on five, that gap lay from 1.5 eV under the measured edge of absorption to 0.3 above it.", "The remaining notes are on the crystal's structure and ground state.", "The gap of a halide in r²SCAN+rVV10 is typically 25 to 35% too narrow, by our tests."], "values": {"refractive_index_at_long_wavelengths": 1.67, "electronic_permittivity": 2.8, "refractive_index_at_589_nm": 1.69, "birefringence_at_long_wavelengths": 0.007, "birefringence_at_589_nm": 0.007, "abbe_number": 54, "onset_of_direct_absorption_at_1_per_μm_eV": 7.49, "onset_above_band_gap_eV": 0.66, "onset_of_direct_absorption_at_10_per_μm_eV": 7.97, "direct_absorption_at_589_nm_per_μm": 0, "efficiency_of_an_ideal_solar_cell_0.5_μm_thick_by_direct_absorption_percent": 0.0}, "structure": {"cell": {"a": 5.661, "b": 6.898, "c": 9.062, "beta": 106.63}, "sites": [["Cs", "2e", 0.2375, 0.25, 0.382], ["Li", "2e", 0.6246, 0.25, 0.9971], ["Be", "2e", 0.1302, 0.25, 0.7959], ["Cl", "2e", 0.0371, 0.25, 0.992], ["Cl", "2e", 0.842, 0.25, 0.6076], ["Cl", "4f", 0.355, 0.014, 0.7967]], "relaxed_in": "r²SCAN+rVV10", "starting_structure": "a calculated one from the Alexandria database"}, "ground_state": {"method": "r²SCAN+rVV10", "program": "dft", "energy_above_hull_meV_per_atom": 18, "magnetic_order": "none"}, "notes_on_the_results": {"notes": ["Every transition is moved up by 0.69 eV, which makes the least direct gap 6.84 eV, as in HSE06. That is also its band gap, to within 0.02 eV.", "The transition across r²SCAN+rVV10's least direct gap, at Γ, is weak: its Kane energy 2|p|²/m is 0.85 eV, as a mean over polarisations. The first transition at that point whose mean Kane energy is 1 eV or more lies 0.75 eV higher.", "Direct absorption that is under 1 per μm, but can still matter in a thick piece, begins at the least direct gap of 6.84 eV.", "Some polarisation reaches 1 per μm at 6.94 eV, and at 7.74 eV all of them do, a spread of 0.80 eV. The first polarisation lies along b and the last at 48° from a, 90° apart.", "Up to 14 eV, the mean ε₂, smoothed by 0.1 eV, has a peak of 4.7 at 11.0 eV."]}, "run_times": {"this_property": ["HSE06 single point with band energies (14 atoms, 16 k-points, bands at 2 k-points): 12 s on 16 vCPUs (Intel Xeon).", "r²SCAN+rVV10 single point with independent-particle optics (14 atoms, 48 k-points, 110 bands, k·p interpolation between the k-points): 1.7 min on 4 vCPUs (Intel Xeon).", "r²SCAN+rVV10 single point with independent-particle optics (14 atoms, 48 k-points, 1 k-point for the optics, 40 empty bands): 45 s on 4 vCPUs (Intel Xeon).", "Together these used 13 vCPU-minutes."]}}